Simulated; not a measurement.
{"formula": "NaNpTiO5", "space_group": "C2/c", "property": "refractive index and optical absorption", "method": {"name": "r²SCAN by independent particles, moved to HSE06's gap, without excitons, local fields, phonons or spin–orbit coupling", "program": "dft", "known_error": "We have no test on magnets, and in our tests on 54 other crystals with direct gaps over 1.2 eV, it missed the refractive index measured below the gap by 3% on average."}, "notes": ["Spin–orbit coupling, which is left out, splits a partly filled f shell, and may change the gap and this spectrum markedly.", "The onsets share the error of HSE06's gap. We have no test on such magnets, and in our tests on four magnetic dioxides of actinides HSE06 missed the measured gap by 0.3 eV on average.", "The remaining notes are on the crystal's structure and ground state.", "A partly filled 5f shell has several states in r²SCAN, and a calculation can end in one that is up to 0.1 eV per atom above the lowest, with another gap and another ranking of the magnetic orders.", "The ground state's moments on neptunium are the spins alone, without the orbital moments that spin–orbit coupling brings. The real moments on neptunium, and their order, may be quite different, or they may vanish.", "r²SCAN puts the filled 5f levels of neptunium too high and the empty ones too low, so the real gap may be much wider than r²SCAN's, as it was by 1.5 to 2 eV in our tests of three dioxides.", "With spin–orbit coupling a gap in r²SCAN is usually too narrow, so it needn't be nearer the real one than the gap without.", "r²SCAN can choose the wrong magnetic order, or give one to a crystal that really has none."], "caution": "Some of these results are doubtful; see the notes after them.", "values": {"refractive_index_at_long_wavelengths": 1.93, "electronic_permittivity": 3.74, "refractive_index_at_589_nm": 2.0, "refractive_index_at_589_nm_by_polarisation": {"nearly perpendicular to the bc plane": 1.93, "along b": 1.97, "at 8° from c": 2.09}, "birefringence_at_long_wavelengths": 0.117, "birefringence_at_589_nm": 0.162, "abbe_number": 16, "onset_of_direct_absorption_at_1_per_μm_eV": 3.08, "onset_above_band_gap_eV": 0.25, "onset_of_direct_absorption_at_10_per_μm_eV": 3.21, "direct_absorption_at_589_nm_per_μm": 0, "efficiency_of_an_ideal_solar_cell_0.5_μm_thick_by_direct_absorption_percent": 3.7}, "structure": {"cell": {"a": 7.847, "b": 9.151, "c": 7.953, "beta": 117.07}, "sites": [["Na", "4e", 0, 0.3227, 0.25], ["Np", "4a", 0, 0, 0], ["Ti", "4e", 0, 0.6627, 0.25], ["O", "4e", 0, 0.0686, 0.25], ["O", "8f", 0.0506, 0.223, 0.5876], ["O", "8f", 0.1927, 0.4618, 0.8796]], "relaxed_in": "r²SCAN", "starting_structure": "a calculated one from the Alexandria database"}, "ground_state": {"method": "r²SCAN", "program": "dft", "energy_above_hull_meV_per_atom": 79, "magnetic_order": "ferromagnetic", "kind_of_order_is_decided_in_this_method": false}, "notes_on_the_results": {"notes": ["Every transition is moved up by 2.05 eV, which makes the least direct gap 2.87 eV, as in HSE06. The band gap in HSE06 is 2.83 eV, and without phonons nothing is absorbed between the two.", "The transition across r²SCAN's least direct gap, at Γ, is forbidden or nearly so: its Kane energy 2|p|²/m is under 0.01 eV. No transition at that point up to 3.0 eV higher has a mean Kane energy of 1 eV.", "Some polarisation reaches 1 per μm at 3.04 eV, and at 3.18 eV all of them do, a spread of 0.14 eV. The first polarisation lies at 40° from a and the last along b, 90° apart.", "Up to 10 eV, the mean ε₂, smoothed by 0.1 eV, has peaks of 1.5 at 3.3 eV, 3.0 at 6.4 eV, 4.9 at 7.8 eV and 5.1 at 8.6 eV.", "Sunlight (AM1.5G) offers 2.8 mA/cm² above the band gap of 2.83 eV, of which a film 500 nm thick on a mirror, with no reflection at its front, absorbs 1.6. With only the radiative loss of a perfect absorber with that gap, a film's efficiency would be 3.7%. That is as uncertain as the absorption near the edge.", "The shift exceeds the gap that it corrects, so the strength of the absorption near the edge is uncertain. Where that absorption is strong, the index is uncertain too, even at long wavelengths. In a magnet one shift for all transitions is crude, and those within an ion's own shell, which colour many such crystals, are missing. With Np, spin–orbit coupling could lower the edge by anything from almost nothing to about 1.2 eV, and no value from this spectrum is corrected for that. If p, d or f levels of Np form a band edge, spin–orbit coupling mixes them, which can brighten a weak or forbidden transition, though not one that parity forbids, and can shrink the spread between polarisations. r²SCAN misplaces the f levels of Np, so the transitions from or to them are unreliable.", "The remaining notes are on the crystal's structure and ground state.", "The magnetic order is undecided, since the lowest states are too close to rank with confidence.", "The gap depends on the order: in r²SCAN and on the same k-points, another state, with opposed spins and no net moment, has a gap that is 0.08 eV wider."]}, "run_times": {"this_property": ["HSE06 single point with band energies (16 atoms, 45 k-points, bands at 6 k-points, spin-polarised): 10 min on 16 vCPUs (Intel Xeon).", "PBEsol+U single point, 2 runs (16 atoms, 12 k-points, spin-polarised): 21 to 23 s each on 4 vCPUs (Intel Xeon).", "PBEsol+U search for the lowest filling of the orbitals (16 atoms, 12 k-points, spin-polarised, light settings): 72 s on 4 vCPUs (Intel Xeon).", "HSE06 single point with band energies, with its SCF unconverged, 2 runs (16 atoms, 45 k-points, bands at 6 k-points, spin-polarised): 1.7 to 4.5 min each on 16 vCPUs (Intel Xeon).", "r²SCAN single point with independent-particle optics, 2 runs (16 atoms, 144 k-points, spin-polarised): 81 s (1 k-point for the optics, 56 empty bands) and 9.2 min (87 empty bands, k·p interpolation between the k-points) on 16 vCPUs (Intel Xeon).", "Together these used 7.3 vCPU-hours."]}}